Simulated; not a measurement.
{"formula": "Hf4CO", "space_group": "I4_1md", "property": "optical response and colour of a metal", "method": {"name": "r²SCAN", "program": "dft", "known_error": "In our tests on 21 metals, its reflectance near 633 nm missed the measured one by 4 percentage points in the median, but by 19 to 28 in copper, TiN and AuAl₂, and in an earlier test by 38 in VN."}, "notes": ["The spectrum is that of independent particles, without local fields or spin–orbit coupling. The free electrons' damping isn't calculated, but taken as 0.1 eV. The transitions between bands are smeared by 0.1 eV, and their lifetimes, which would smooth peaks and dips, are left out.", "A reflectance is a flat surface's at normal incidence, and the colour is that of its mirror reflection in daylight. They and ε are means over polarisations. The film is free-standing and has that mean ε, and the sunlight is AM1.5G. The sphere is far smaller than the wavelength, and a value for a range is a mean over photon energy.", "The lowest plasmon is taken as the first energy at which ε₁ rises through zero with an ε₂ under 2, or under 5 if that zero is sharp. The strongest peak of energy loss can lie far higher. Over 8 eV ε₁ often grazes zero, so the plasmon can be many eV wide, and another zero could have counted. Its energy hasn't been tested against measurement."], "structure": {"cell": {"a": 7.588, "c": 6.565}, "sites": [["Hf", "8b", 0, 0.2053, 0], ["Hf", "8b", 0, 0.2055, 0.4991], ["C", "4a", 0, 0, 0.2452], ["O", "4a", 0, 0, 0.7541]], "relaxed_in": "r²SCAN", "starting_structure": "a calculated one from the Alexandria database"}, "values": {"unscreened_plasma_energy_of_free_electrons_eV": 2.91, "least_unscreened_plasma_energy_over_polarisations_eV": 2.49, "polarisation_of_plasmon_and_onset": "along c", "lowest_plasmon_eV": 16.96, "interband_onset_eV": null, "reflectance_percent": {"450 nm": 40, "550 nm": 42, "633 nm": 44, "650 nm": 45}, "permittivity_at_633_nm": {"ε1": 2.8, "ε2": 14}, "interband_ε2": {"0.5 eV": 56, "0.75 eV": 26, "1 eV": 21, "1.25 eV": 21, "1.5 eV": 18, "2 eV": 13, "3 eV": 11, "5 eV": 8.8}, "colour_CIELAB": {"L*": 71, "a*": 1, "b*": 3, "C*": 3}, "sunlight_absorbed_by_an_opaque_piece_percent": 49, "daylight_through_a_10_nm_film_percent": 33, "width_of_hyperbolic_range_eV": 0.0, "absorption_of_a_small_sphere_in_water_um2_per_um3": {"400 to 700 nm": 17, "700 to 1350 nm": 7.1}, "mean_interband_ε2_from_800_to_2500_nm": 25}, "ground_state": {"method": "r²SCAN", "program": "dft", "energy_above_hull_meV_per_atom": 69, "magnetic_order": "none"}, "notes_on_the_results": {"notes": ["The free electrons' plasma energy is 2.91 eV (2.5 across c and 3.6 along c). The plasmon is given for light polarised along c, where the crystal conducts best. That polarisation's ε₁ first rises through zero at 2.04 eV, but with an ε₂ of 8.6 that is too damped to count as a plasmon. The lowest zero that is sharp, or has little loss, is the plasmon at 16.96 eV.", "For light polarised along c, the ε₂ of the transitions between bands is already over 1 at 0.3 eV, the lowest energy that is looked at, so no onset is given. A clear window, in which it stays under 1 just above the plasmon, is looked for only where the plasmon lies under 5 eV.", "At 633 nm, by axis, ε is 4.5 + 16i across c and −0.61 + 8.8i along c. Depending on the polarisation, it reflects 46% across c and 42% along c, a contrast of 4 points.", "The absorption of a small sphere of it in water has no strong, clear peak between 0.5 and 5 eV, but rises to 51 μm² per μm³ by 5 eV. The sphere's plasmon needs ε₁ near −3.5 and a small ε₂.", "From 0.73 eV to 2.03 eV, ε₁ is negative for one polarisation and positive for another, and that is the widest of several such stretches. But to count as hyperbolic it has to be larger in size than ε₂ in both, and no such range is 0.05 eV wide. Within that stretch it comes nearest at 1.08 eV, where ε is 9.0 + 24i across c and −18 + 15i along c."]}, "run_times": {"this_property": ["r²SCAN single point with independent-particle optics (12 atoms, 7×7×7 k-mesh, 214 bands, k·p interpolation between the k-points): 3.0 min on 4 vCPUs (AMD EPYC)."]}}